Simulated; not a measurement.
{"material": "amorphous SiO₂/largely crystalline HfO₂ with an oxide layer of 50% B and 50% Lu", "family": "dipole layers between amorphous silica and largely crystalline hafnia", "design": {"dopant": "B", "codopant": "Lu", "share": 50}, "added_cations_1e14_per_cm2": {"B": 3.63, "Lu": 3.63}, "method": "Learned potentials made this structure. NEP89 quenched the two films, and PET-MAD relaxed them, and then, with every mass set to 25 u, melted the middle of the stack at 5000 K, held it at 3200 K for 4.5 ps, cooled it to 1400 K in 9 ps and then to 100 K, and relaxed it. r²SCAN at 500 eV (PAW, Γ point, dipole correction) then relaxed it for up to 12 steps, towards 0.12 eV/Å. Atoms tagged 0 stayed where the potentials put them, and those tagged 2 moved as one body. The undoped stacks' and crystalline oxides' values were calculated beforehand in the DFT code, with the same PAW files. A threshold shift is the vacuum step of a blank, which is the same stack with a layer of HfO₂, less this stack's.", "check_against_measurements": "This method missed its check: for six elements, differences between mean shifts were 0.32 V off, where 0.25 was allowed and predicting no change gives 0.44. That supports a large change's direction, and not its size. The other quantities are unchecked. No measured shift was compared for B. No measured shift was compared for Lu.", "limits": "There is no silicon channel, gate metal or fixed charge, and the layer was put at the interface by hand. The potentials have no explicit long-range electrostatics. PET-MAD's energies favour large dipoles more than r²SCAN's do, so it probably exaggerates differences between layers. The slab's free faces can set its gap. The melt's height is fixed by an assumed volume for each oxide, which the added thickness mostly repeats.", "note": "This is one small glass. Its step scatters from glass to glass by 0.6 to 1.2 V, depending on the layer, so only the mean of many is a prediction. A state's shares are as the DFT code divides it among the atoms, and another division would give other shares.", "zero_of_the_shifts": "The blank only adds HfO₂ to HfO₂, which should shift nothing, yet its vacuum step lies 0.26 ± 0.05 V from that of the stack with no layer, for an unknown cause. So the zero of these shifts is unsure by about that much, and those from the blank were mostly more negative than the measured ones. This layer's mean shift is negative from the blank and positive from the stack with no layer, so the calculation doesn't show which way it moves a threshold.", "threshold_shift_of_all_cells_V": {"mean": -0.141, "standard_error": 0.079, "cells": 125, "mean_from_the_stack_with_no_layer": 0.133}, "r2SCAN": {"vacuum_step_hafnia_less_silica_eV": -1.683, "slab_gap_eV": 4.362, "highest_filled_state_shares": {"Si": 0.03, "O": 0.94, "Hf": 0.0, "B": 0.0, "Lu": 0.03}, "lowest_empty_state_shares": {"Si": 0.0, "O": 0.39, "Hf": 0.6, "B": 0.0, "Lu": 0.0}, "threshold_shift_V": 0.264, "largest_force_left_eV_per_angstrom": 0.25, "dopants": {"B": {"effective_coordination_number": 2.97, "oxygen_bond_angstrom": 1.375, "share_of_its_oxygens_on_Si": 0.25, "share_of_its_oxygens_on_Hf": 0.75}, "Lu": {"effective_coordination_number": 5.03, "oxygen_bond_angstrom": 2.207, "share_of_its_oxygens_on_Si": 0.63, "share_of_its_oxygens_on_Hf": 0.42}}, "Si_O_Si_bridges": 40, "oxygens_on_one_Si": 16, "O_O_bonds": 0}, "structure_from_the_learned_potentials": {"cell_angstrom": [10.5, 10.5, 29.0], "elements": "Si O O Si Si Si Si O O Si Si O Si O O O O O O Si O O Si O O O O Si O Si O Si O O O O O O Si O O O Si O Si O Si Si O Si O Si Si O O Si O O O O O O O Si O Si O O O O O O O O O Hf Hf Hf O O O Hf O Hf O Hf O Hf Hf Hf O O O Hf O O Hf Hf O O Hf Hf O O O Hf O O Hf O O Hf O O O O O Hf Hf O O Hf O O Hf O O Hf Hf O O O O O O O O O O O Hf O O O B B O O O O O O B Lu B Lu O O O Lu O O O Lu", "tags": "00011000001101010111011001100101111101110100111110001101111001001010101012121222221222212211211211212121112211121121212211221222211121121121112211111111111111111111", "positions_angstrom": [[0.76, 0.581, 6.012], [4.452, 4.374, 8.178], [8.65, 3.185, 6.901], [4.619, 5.045, 13.101], [9.88, 4.405, 10.705], [4.683, 7.5, 6.711], [5.706, 1.906, 6.104], [0.191, 9.733, 6.718], [2.17, 0.05, 5.359], [8.631, 1.666, 6.312], [6.254, 8.6, 9.867], [4.75, 8.136, 10.491], [9.533, 9.768, 7.861], [8.064, 7.529, 17.937], [4.379, 6.017, 6.098], [0.85, 4.991, 11.054], [1.183, 1.844, 6.937], [0.278, 6.953, 18.364], [9.833, 2.963, 11.494], [8.596, 2.011, 11.991], [5.341, 3.475, 5.839], [5.85, 9.91, 8.995], [7.505, 4.683, 12.33], [3.704, 10.429, 7.614], [3.813, 7.754, 8.067], [3.373, 0.07, 14.513], [1.168, 6.947, 12.658], [9.352, 4.511, 7.504], [2.787, 3.875, 6.201], [1.652, 5.391, 12.459], [4.206, 8.718, 5.721], [7.582, 7.005, 16.491], [9.965, 9.829, 9.394], [8.083, 4.549, 13.841], [8.39, 1.537, 13.497], [4.224, 8.664, 13.379], [7.197, 1.58, 5.561], [7.525, 9.032, 10.791], [3.34, 4.245, 9.354], [8.635, 5.29, 11.341], [8.646, 0.603, 7.554], [3.976, 3.498, 10.638], [1.56, 3.396, 7.148], [2.054, 3.38, 8.693], [3.449, 7.423, 9.648], [3.292, 5.554, 12.343], [1.115, 8.335, 11.793], [4.111, 2.35, 11.816], [2.194, 8.172, 10.432], [7.62, 7.162, 7.86], [9.89, 1.242, 5.318], [4.726, 0.668, 8.644], [3.907, 0.836, 15.839], [2.677, 1.764, 12.309], [8.622, 8.436, 7.857], [9.044, 9.646, 10.741], [6.87, 7.165, 9.3], [3.998, 0.985, 10.025], [4.556, 5.493, 14.659], [9.582, 4.357, 9.101], [0.354, 4.46, 6.869], [10.016, 8.624, 11.547], [4.675, 0.869, 5.384], [4.265, 4.461, 6.553], [8.755, 0.69, 11.11], [3.661, 10.243, 5.989], [3.12, 5.836, 9.708], [8.454, 5.859, 7.276], [2.716, 6.224, 17.293], [5.608, 1.663, 7.721], [7.279, 3.087, 11.85], [6.298, 7.531, 6.973], [2.812, 8.624, 18.752], [6.593, 1.644, 23.679], [7.723, 5.348, 19.615], [5.155, 1.643, 22.154], [4.364, 6.836, 16.058], [10.41, 5.139, 22.149], [6.267, 10.392, 21.867], [9.038, 5.137, 23.618], [3.741, 6.899, 21.674], [10.405, 1.643, 22.151], [10.436, 5.621, 16.059], [5.153, 8.644, 22.159], [3.739, 10.396, 21.671], [7.74, 10.392, 23.252], [9.0, 3.383, 21.666], [3.526, 6.691, 19.25], [7.743, 6.891, 23.252], [7.744, 3.388, 23.25], [3.364, 0.237, 17.24], [2.376, 1.454, 19.526], [3.782, 8.648, 23.631], [0.948, 5.2, 17.952], [4.658, 3.398, 13.108], [8.993, 6.893, 21.667], [3.754, 10.466, 19.371], [9.297, 10.362, 19.484], [1.341, 8.644, 23.679], [10.209, 5.079, 19.959], [2.49, 6.893, 23.256], [8.892, 3.52, 19.587], [6.276, 3.391, 21.858], [9.917, 1.75, 19.983], [0.509, 7.992, 15.924], [3.365, 3.123, 19.664], [1.027, 3.391, 21.858], [6.599, 5.139, 23.679], [0.139, 1.649, 17.164], [1.114, 0.495, 15.866], [5.183, 8.731, 20.015], [2.492, 3.391, 23.253], [4.246, 3.322, 17.687], [4.844, 1.704, 20.029], [1.02, 6.893, 21.866], [5.088, 6.498, 17.969], [1.018, 10.394, 21.865], [9.166, 6.949, 19.498], [2.488, 10.394, 23.255], [9.034, 8.643, 23.622], [5.653, 10.277, 18.387], [8.84, 4.096, 15.614], [3.783, 1.644, 23.628], [3.748, 3.39, 21.67], [6.23, 4.834, 18.493], [6.268, 6.894, 21.868], [1.347, 5.14, 23.679], [10.404, 8.644, 22.151], [5.159, 5.14, 22.155], [5.179, 1.17, 12.29], [0.446, 10.286, 18.215], [10.092, 8.648, 20.116], [8.99, 10.394, 21.665], [4.887, 5.011, 19.998], [9.832, 3.666, 17.776], [6.594, 8.642, 23.682], [8.769, 0.912, 17.692], [7.362, 2.802, 15.87], [1.341, 1.646, 23.68], [1.363, 4.247, 13.553], [1.608, 9.26, 16.96], [2.363, 5.018, 19.506], [3.787, 5.142, 23.624], [9.033, 1.638, 23.624], [10.137, 6.968, 15.8], [6.197, 9.422, 19.316], [7.078, 3.015, 18.784], [3.236, 2.384, 15.665], [5.493, 0.986, 15.674], [10.256, 2.662, 15.409], [6.211, 7.598, 15.904], [1.883, 3.188, 17.432], [3.141, 3.031, 16.918], [1.496, 2.205, 14.061], [3.631, 9.174, 14.424], [6.763, 1.436, 17.398], [6.055, 5.429, 12.372], [7.391, 5.351, 16.74], [8.813, 7.194, 15.439], [3.645, 10.071, 11.811], [7.509, 9.423, 19.586], [3.274, 8.482, 15.601], [1.708, 9.637, 12.479], [6.416, 2.088, 13.963]]}, "structure_after_r2SCAN": {"cell_angstrom": [10.5, 10.5, 29.0], "elements": "Si O O Si Si Si Si O O Si Si O Si O O O O O O Si O O Si O O O O Si O Si O Si O O O O O O Si O O O Si O Si O Si Si O Si O Si Si O O Si O O O O O O O Si O Si O O O O O O O O O Hf Hf Hf O O O Hf O Hf O Hf O Hf Hf Hf O O O Hf O O Hf Hf O O Hf Hf O O O Hf O O Hf O O Hf O O O O O Hf Hf O O Hf O O Hf O O Hf Hf O O O O O O O O O O O Hf O O O B B O O O O O O B Lu B Lu O O O Lu O O O Lu", "tags": "00011000001101010111011001100101111101110100111110001101111001001010101012121222221222212211211211212121112211121121212211221222211121121121112211111111111111111111", "positions_angstrom": [[0.76, 0.581, 6.012], [4.452, 4.374, 8.178], [8.65, 3.185, 6.901], [4.654, 5.521, 12.93], [9.923, 4.586, 10.662], [4.683, 7.5, 6.711], [5.706, 1.906, 6.104], [0.191, 9.733, 6.718], [2.17, 0.05, 5.359], [8.631, 1.666, 6.312], [6.238, 8.619, 9.867], [4.725, 8.161, 10.499], [9.533, 9.768, 7.861], [8.231, 8.319, 17.342], [4.379, 6.017, 6.098], [0.854, 5.244, 10.986], [1.183, 1.844, 6.937], [0.352, 7.922, 17.983], [9.885, 3.159, 11.502], [8.563, 2.239, 11.856], [5.341, 3.475, 5.839], [5.851, 9.911, 8.975], [7.447, 4.961, 12.057], [3.704, 10.429, 7.614], [3.813, 7.754, 8.067], [3.3, 0.667, 14.379], [1.143, 7.242, 12.634], [9.352, 4.511, 7.504], [2.787, 3.875, 6.201], [1.642, 5.717, 12.376], [4.206, 8.718, 5.721], [7.557, 7.732, 16.002], [9.929, 9.893, 9.398], [7.844, 4.805, 13.616], [8.396, 1.858, 13.389], [4.102, 8.999, 13.755], [7.197, 1.58, 5.561], [7.503, 9.119, 10.794], [3.315, 4.308, 9.321], [8.689, 5.534, 11.207], [8.646, 0.603, 7.554], [4.001, 3.66, 10.628], [1.56, 3.396, 7.148], [2.054, 3.38, 8.693], [3.404, 7.483, 9.634], [3.276, 5.909, 12.199], [1.131, 8.587, 11.699], [4.104, 2.794, 11.988], [2.096, 8.208, 10.333], [7.62, 7.162, 7.86], [9.89, 1.242, 5.318], [4.726, 0.668, 8.644], [3.792, 1.577, 15.651], [2.672, 2.149, 12.322], [8.622, 8.436, 7.857], [8.993, 9.817, 10.739], [6.88, 7.194, 9.313], [3.996, 0.963, 10.01], [4.675, 6.137, 14.415], [9.582, 4.357, 9.101], [0.354, 4.46, 6.869], [10.019, 8.928, 11.623], [4.675, 0.869, 5.384], [4.265, 4.461, 6.553], [8.656, 0.892, 10.996], [3.661, 10.243, 5.989], [3.057, 5.892, 9.623], [8.454, 5.859, 7.276], [2.642, 6.977, 16.952], [5.608, 1.663, 7.721], [7.301, 3.352, 11.6], [6.298, 7.531, 6.973], [2.663, 9.387, 18.591], [6.506, 2.474, 23.337], [7.662, 6.272, 19.209], [5.068, 2.473, 21.811], [4.336, 7.661, 15.598], [10.323, 5.968, 21.807], [6.18, 11.222, 21.524], [8.951, 5.967, 23.275], [3.654, 7.728, 21.332], [10.318, 2.472, 21.808], [10.374, 6.322, 15.764], [5.065, 9.474, 21.817], [3.652, 11.226, 21.329], [7.653, 11.221, 22.909], [8.912, 4.213, 21.324], [3.506, 7.495, 18.927], [7.656, 7.72, 22.909], [7.656, 4.218, 22.907], [3.313, 1.097, 17.097], [2.286, 2.267, 19.29], [3.694, 9.478, 23.289], [0.93, 6.034, 17.623], [4.686, 3.887, 13.13], [8.906, 7.723, 21.324], [3.648, 11.248, 19.078], [9.119, 11.155, 19.199], [1.254, 9.473, 23.336], [10.134, 5.993, 19.556], [2.403, 7.723, 22.914], [8.816, 4.387, 19.251], [6.189, 4.221, 21.516], [9.806, 2.574, 19.64], [0.26, 8.708, 15.487], [3.272, 3.932, 19.307], [0.939, 4.22, 21.516], [6.512, 5.969, 23.337], [0.038, 2.342, 16.97], [0.969, 1.141, 15.696], [5.061, 9.367, 19.7], [2.405, 4.22, 22.91], [4.173, 4.101, 17.336], [4.795, 2.517, 19.633], [0.932, 7.722, 21.523], [5.016, 7.344, 17.563], [0.93, 11.224, 21.523], [9.087, 7.84, 19.093], [2.401, 11.224, 22.913], [8.946, 9.472, 23.279], [5.647, 10.941, 18.19], [8.763, 4.782, 15.413], [3.696, 2.473, 23.285], [3.661, 4.219, 21.328], [6.157, 5.713, 18.134], [6.181, 7.723, 21.525], [1.259, 5.97, 23.336], [10.317, 9.473, 21.809], [5.072, 5.97, 21.812], [5.182, 1.62, 12.365], [0.266, 11.025, 18.004], [10.016, 9.465, 19.798], [8.902, 11.223, 21.322], [4.835, 5.877, 19.658], [9.741, 4.443, 17.471], [6.506, 9.472, 23.339], [8.561, 1.667, 17.497], [7.32, 3.489, 15.794], [1.254, 2.476, 23.338], [1.343, 4.625, 13.491], [1.267, 9.64, 16.927], [2.303, 5.836, 19.208], [3.7, 5.971, 23.281], [8.946, 2.467, 23.282], [10.018, 7.604, 15.33], [6.135, 10.0, 19.041], [6.988, 3.907, 18.569], [3.072, 3.062, 15.402], [5.381, 1.717, 15.527], [10.087, 3.289, 15.214], [6.19, 8.395, 15.502], [1.804, 3.993, 17.18], [3.039, 3.786, 16.606], [1.181, 2.554, 13.863], [3.399, 9.803, 14.556], [6.523, 2.244, 17.327], [6.022, 5.764, 12.026], [7.284, 6.122, 16.384], [8.704, 7.653, 14.835], [3.745, 10.49, 11.872], [7.455, 9.842, 19.312], [3.004, 9.276, 15.757], [1.818, 9.879, 12.321], [6.541, 2.678, 13.922]]}, "run_times": ["melt and quench of 2 cells with the learned potential PET-MAD, 64 runs (164 atoms): 3,859 to 5,714 s each on 4 vCPUs (AMD EPYC, Intel Xeon).", "r²SCAN relaxation, 127 runs (164 atoms): 118 to 786 s each on 16 vCPUs (AMD EPYC, Intel Xeon).", "HSE06 single point, 4 runs (164 atoms): 453 to 815 s each on 16 vCPUs (AMD EPYC, Intel Xeon)."]}